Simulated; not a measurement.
{"formula": "GaBr", "space_group": "C2/m", "property": "spin–orbit splittings at the band edges", "method": {"name": "r²SCAN with spin–orbit coupling", "program": "dft", "known_error": "In our tests on 11 semiconductors with no atom heavier than tellurium, r²SCAN's split-off energies were typically 5% under the measured ones (in Carrier and Wei, arXiv:cond-mat/0403409), while its gaps are usually too narrow, and its spin splittings have had only one test against measurement (Sakano et al., arXiv:1205.3005)."}, "notes": ["The bands, and so the gap, were made self-consistent with spin–orbit coupling, with no atom moved.", "The crystal has an inversion, which with time reversal keeps every level twofold, so no band's spins are split.", "Coordinates of k are in the reciprocal axes of the conventional cell."], "caution": "The crystal's structure or ground state is in some doubt; see the notes after the results.", "structure": {"cell": {"a": 8.763, "b": 4.589, "c": 6.761, "beta": 112.96}, "sites": [["Ga", "4i", 0.2016, 0, -0.0004], ["Br", "4i", 0.0893, 0, 0.296]], "relaxed_in": "r²SCAN+rVV10", "starting_structure": "a calculated one from the Open Quantum Materials Database"}, "values": {"r²SCAN_gap_without_the_coupling_eV": 0.73, "r²SCAN_gap_with_the_coupling_eV": 0.72, "valence_top_at": "zone-boundary point k = (1, 0, −0.5)", "conduction_bottom_at": "zone-boundary point k = (0, 0, 0.5)", "valence_spin_splitting_meV": 0, "valence_spin_splitting_coefficient_α_eV_Å": 0, "conduction_spin_splitting_meV": 0, "conduction_spin_splitting_coefficient_α_eV_Å": 0}, "ground_state": {"method": "r²SCAN+rVV10", "program": "dft", "energy_above_hull_meV_per_atom": 29, "magnetic_order": "none"}, "notes_on_the_results": {"notes": ["Without the coupling, neither edge is a threefold level that lies clear of the other bands, so no split-off energy is given.", "The remaining notes are on the crystal's structure and ground state.", "At its size, the gap in r²SCAN+rVV10 is typically 20 to 40% too narrow, by our tests, and can be under half the real one."]}, "run_times": {"this_property": ["r²SCAN single point, 2 runs (4 atoms): 5 s (72 k-points) and 6 s (320 k-points) on 4 vCPUs (Intel Xeon).", "r²SCAN single point with band energies, 2 runs (4 atoms, 200 k-points): 7 s (bands at 36 k-points) and 11 s (bands at 266 k-points) on 4 vCPUs (Intel Xeon).", "r²SCAN+SOC single point with band energies (4 atoms, 120 k-points, with a search for the band edges over many further k-points): 7 s on 16 vCPUs (Intel Xeon).", "Together these used 3.8 vCPU-minutes."]}}